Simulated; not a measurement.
{"property": "core-level binding energies and their shifts (XPS)", "surface": "hydroxylated α-Al₂O₃(1-102), with 4.1 terminal OH and 4.1 bridging OH per nm²", "species": "EtOH (ethanol), adsorbed whole. Its O is bonded to 1 Al of the surface. It donates 1 hydrogen bond and accepts 1 hydrogen bond.", "structure_from": "r²SCAN+rVV10 in our DFT code relaxed it, after a search with a learned potential. It's the lowest structure found in which the adsorbate stays whole, and its reactions, which may lead lower, weren't searched for. In that functional it lies at -1.90 eV from the clean slab and the free adsorbate.", "series": ["Core levels after adsorption of water and the alcohols, ROH, on hydroxylated α-Al₂O₃(1-102), with 4.1 terminal OH and 4.1 bridging OH per nm², changing the group R", "Core levels after adsorption of EtOH on hydroxylated Al₂O₃, changing its form and face", "Core levels after adsorption of EtOH on α-Al₂O₃(1-102), changing how the surface is ended"], "slab": "The slab was cut from the bulk crystal, with 3 layers of five planes, of which the lowest is held. Water was split on it, at places that were sought with the learned potential PET-MAD and ranked in r²SCAN+rVV10. Its back has the same ending, which is held too. Here its cell has 26 H, 101 O, 60 Al and 2 C in all, on 1.22 nm², which makes 0.82 of the added species per nm². The clean face is metastable, as a rearranged form of a slab of 180 atoms lies about 0.3 eV lower in r²SCAN+rVV10.", "definition": "A binding energy is the energy that takes one electron out of that atom's core shell, with the other electrons relaxed and the nuclei held, as in the main line of an X-ray photoelectron spectrum (XPS). It counts from the clean face's vacuum level, with the substrate's own lines held where they are on the clean face, as spectra are aligned in practice. A measured spectrum counts from the sample's Fermi level, and so lies several eV lower, so it's the distances between the lines here, the substrate's included, that compare with one. A shift is this line less the other, so that a positive one is a higher binding energy. Its initial-state part is the change in the depth of the shell's Kohn–Sham level without a hole, and its final-state part is the rest, which is negative where the hole is better screened. Satellites, multiplets and vibrations are left out.", "method": "Plane-wave PAW DFT in VASP 6.6.1, in r²SCAN, HSE06 and PBEsol, all on that one structure, with a cutoff of 450 eV, real-space projectors, Gaussian smearing of 0.05 eV, the Γ point, and the Coulomb kernel cut off across the vacuum. The PAW files are H, O, Al_GW and C. Each energy is the difference of two self-consistent total energies, with and without the hole (ΔSCF). The hole is spherical and has no spin, and the rest of the core is frozen. The runs have no spin. The electron leaves the slab. Our own classical correction turns the thin slab, with a hole in every cell, into a thick solid with one hole. It treats the hole as a charge in a layered dielectric (after Komsa and Pasquarello, Phys. Rev. Lett. 110, 095505, 2013), whose permittivity is the slab's own answer to a field in r²SCAN. With a hole the bands' fillings are held, with few or no empty bands, so VASP's warnings of too few bands and of their order are expected. The energy is minimised until a step gains under 3 meV, or for at most 16 steps (twice, if those still gain over 30), in PBEsol from the ground state's orbitals, and then in each other functional from the last one's. That aims at the state which grows out of the ground state, though where the hole pulls an empty level down, electrons can drift into it. Charges are Bader's, from critic2, and count the hole's own. They're only a rough guide to a shift, since a hole makes its atom's basin swell, and the border between two atoms of one element moves easily. So a species' gain of Bader electrons overstates what the hole draws from the slab, most of all where its atom is bonded to the surface. A bond here is a distance within about 0.4 Å of the sum of two covalent radii.", "scale": "The calculation gives only differences, so each functional is made to match one measured line of each element, which no shift depends on: O 1s at 539.9 eV in H2O gas (as given by Ozaki et al., 2016); C 1s at 290.84 eV in CH4 gas (as given by Wang and Chong, 2025); Al 2p3/2 at 72.7 eV from the Fermi level in aluminium (as given by Preobrajenski et al., 2021), with HSE06 made to match r²SCAN on AlCl3 gas instead. ", "known_errors": "Our lab check was on OH, water and small molecules on oxides, half of them on TiO₂. r²SCAN missed 14 measured shifts between two lines of one element in one sample by 0.30 eV on average, or 11% of their mean size (HSE06 by 0.31 eV and PBEsol by 0.29 eV), and by 1.1 at most, and had the right sign in 14 of the 14 of 0.2 eV or more. It missed 4 distances between lines of unlike elements by 0.34 eV on average, or 0.16% (HSE06 by 0.26 eV and PBEsol by 0.53 eV), and by 0.5 at most. That met our own marks. The scale of Al is set in a metallic crystal, and carries over to other materials less well. On such scales r²SCAN's binding energies of gases were off from measurements by -0.1 to +0.1 eV for Sn, -1.2 to -0.3 eV for Ti, -1.1 to -0.3 eV for Cr, +0.3 to +0.4 eV for Fe and +0.2 to +0.9 eV for Co (at most 0.3%), and no other element was tested. A distance between such a line and another element's has that error too, and shifts between like compounds should be surer. On the molecules by which we chose the PAW files, r²SCAN's shifts differed on average from those of all-electron PySCF, whose whole core relaxes, by 0.03 eV for O (2%; 8 molecules; 0.05 eV in the final-state part alone), 0.05 eV for C (1%; 10 molecules; 0.03 eV in the final-state part alone) and 0.15 eV for Al (6%; 6 molecules; 0.09 eV in the final-state part alone). In tests on a few insulators and semiconductors, a line moved by 0.03 eV on average and 0.16 at most with the holes twice as far apart, at the same coverage (21 holes, in PBEsol); by 0.03 eV on average and 0.10 at most with a thicker slab (9 holes, in PBEsol); by 0.01 eV on average and 0.08 at most with a finer k-mesh (15 holes, in PBEsol); by 0.03 eV on average and 0.13 at most with a cutoff of 600 eV and exact projectors (9 holes, in r²SCAN). Between our thin slabs of one compound, the distance of the substrate's own lines from each other varies by up to about 0.4 eV (0.7 in SrTiO₃). No shift of a surface species from a free molecule was checked against measurements, and such a one also has the error of the face's vacuum level. The lines are for this coverage, and include the field of the species in the other cells. In three PBEsol tests outside metals, a quarter of the coverage moved a line by 0.14 to 0.37 eV, or 14 to 27% of the species' change to the vacuum level. A line also depends on its structure: bonds 0.02 Å shorter moved one molecule's Hf 4f by 0.22 eV.", "substrate": {"about": "Its own lines are of a hole on one atom near the clean slab's middle, which is only 6 Å under its outermost atoms, moved by their initial-state shifts to the mean of that element's atoms there.", "binding_energy_eV": {"Al 2p3/2": {"r²SCAN": 78.97, "HSE06": 78.89, "PBEsol": 78.68}, "O 1s": {"r²SCAN": 535.82, "HSE06": 535.76, "PBEsol": 535.87}}, "electronic_permittivity_in_the_slab's_middle_in_r²SCAN": 3.1, "change_of_the_vacuum_level_from_the_clean_face's_in_r²SCAN_eV": -0.38}, "lines": [{"line": "O 1s", "atom": "O1", "which_is": "O in EtOH, bonded to H and C, and to Al of the surface", "atoms_like_it_with_itself": 1, "bond_lengths_ang": {"H": [1.02], "C": [1.46], "surface Al": [1.93]}, "hydrogen_bonds": ["accepted from O, 2.25 Å from the H", "donated to O, 1.55 Å from the H"], "height_over_the_clean_face's_outermost_heavy_atom_ang": 0.2, "binding_energy_eV": {"r²SCAN": 538.28, "HSE06": 538.27, "PBEsol": 538.26}, "shifts": [{"from": "the substrate's own line", "eV": {"r²SCAN": 2.46, "HSE06": 2.51, "PBEsol": 2.4}, "initial-state_part_in_r²SCAN_eV": 1.89, "final-state_part_in_r²SCAN_eV": 0.57}, {"from": "free EtOH's O bonded to H and C", "eV": {"r²SCAN": -0.49, "HSE06": -0.49, "PBEsol": -0.57}, "initial-state_part_in_r²SCAN_eV": 1.24, "final-state_part_in_r²SCAN_eV": -1.73}], "in_r²SCAN": {"bader_charge_without_and_with_the_hole_e": [-1.33, -0.8], "species'_gain_of_bader_electrons_with_the_hole": 0.17, "correction_for_the_hole's_images_already_included_eV": 3.0}}, {"line": "C 1s", "atom": "C2", "which_is": "C in EtOH, bonded to 2 H, O and C", "atoms_like_it_with_itself": 1, "bond_lengths_ang": {"H": [1.09, 1.09], "O": [1.46], "C": [1.51]}, "height_over_the_clean_face's_outermost_heavy_atom_ang": 1.2, "binding_energy_eV": {"r²SCAN": 291.8, "HSE06": 291.86, "PBEsol": 291.71}, "shifts": [{"from": "free EtOH's C bonded to 2 H, O and C", "eV": {"r²SCAN": -0.54, "HSE06": -0.52, "PBEsol": -0.64}, "initial-state_part_in_r²SCAN_eV": 0.63, "final-state_part_in_r²SCAN_eV": -1.17}], "in_r²SCAN": {"bader_charge_without_and_with_the_hole_e": [0.43, -0.63], "species'_gain_of_bader_electrons_with_the_hole": 0.13, "correction_for_the_hole's_images_already_included_eV": 3.13}}, {"line": "C 1s", "atom": "C3", "which_is": "C in EtOH, bonded to 3 H and C", "atoms_like_it_with_itself": 1, "bond_lengths_ang": {"H": [1.09, 1.09, 1.09], "C": [1.51]}, "height_over_the_clean_face's_outermost_heavy_atom_ang": 2.0, "binding_energy_eV": {"r²SCAN": 290.34, "HSE06": 290.35, "PBEsol": 290.27}, "shifts": [{"from": "free EtOH's C bonded to 3 H and C", "eV": {"r²SCAN": -0.4, "HSE06": -0.39, "PBEsol": -0.49}, "initial-state_part_in_r²SCAN_eV": 0.62, "final-state_part_in_r²SCAN_eV": -1.02}], "in_r²SCAN": {"bader_charge_without_and_with_the_hole_e": [0.0, -1.11], "species'_gain_of_bader_electrons_with_the_hole": 0.09, "correction_for_the_hole's_images_already_included_eV": 3.25}}, {"line": "Al 2p3/2", "atom": "Al4", "which_is": "surface Al bonded to 5 O, and to O of the species", "atoms_like_it_with_itself": 1, "bond_lengths_ang": {"O": [1.78, 1.86, 1.99, 1.99, 1.99], "species O": [1.93]}, "height_over_the_clean_face's_outermost_heavy_atom_ang": -1.6, "binding_energy_eV": {"r²SCAN": 79.23, "HSE06": 79.18, "PBEsol": 78.93}, "shifts": [{"from": "the substrate's own line", "eV": {"r²SCAN": 0.26, "HSE06": 0.29, "PBEsol": 0.26}, "initial-state_part_in_r²SCAN_eV": 0.09, "final-state_part_in_r²SCAN_eV": 0.17}], "in_r²SCAN": {"bader_charge_without_and_with_the_hole_e": [2.51, 2.96], "correction_for_the_hole's_images_already_included_eV": 2.76}}], "agreement_of_the_functionals": {"shifts_whose_sign_they_agree_on": 5, "shifts_whose_sign_they_disagree_on": 0, "their_mean_span": "0.09 eV, or 11% of the shifts' mean size"}, "clean_face's_top_atoms'_binding_energies_in_r²SCAN_eV": ["O bonded to H and Al, 0.0 Å deep: 536.35", "Al bonded to 6 O, 1.5 Å deep: 79.19", "O bonded to H and 3 Al, 1.3 Å deep: 537.24", "Al bonded to 5 O, 1.8 Å deep: 79.44", "O bonded to 3 Al, 1.4 Å deep: 534.99", "O bonded to 4 Al, 2.3 Å deep: 535.87", "Al bonded to 6 O, 3.1 Å deep: 79.00", "O bonded to 4 Al, 3.5 Å deep: 535.55", "O bonded to 4 Al, 3.5 Å deep: 536.12"], "structure": {"about": "In Å, with z along the outward normal. The atoms with lines are numbered, and the rest of the species and the slab's nearest atoms follow.", "cell_ang": [[10.798, 0.0, 0.0], [0.674, 11.272, 0.0], [0.0, 0.0, 26.0]], "atoms": ["O1 0.00 0.00 0.00", "C2 -0.95 0.36 1.05", "C3 -0.48 1.59 1.79", "Al4 -0.51 0.36 -1.82", "H -0.38 2.44 1.11", "H 0.48 1.43 2.28", "H -1.21 1.85 2.56", "H -1.02 -0.50 1.72", "H -1.93 0.53 0.59", "H 0.11 -1.02 0.05", "O -0.20 -2.52 -0.13", "O -1.51 1.81 -1.55", "O 1.01 1.15 -2.55", "O -1.34 0.25 -3.63", "O 0.25 -1.35 -2.48", "O -2.02 -0.89 -1.50", "H -1.76 -1.55 -0.83", "H -0.18 -3.15 0.59", "H 1.73 1.38 0.37", "H -2.30 3.69 0.53", "H 0.93 2.99 -0.82", "Al -1.55 -1.64 -3.30", "Al -2.38 1.73 -3.23", "Al 0.37 -3.13 -1.75", "Al 1.75 -0.49 -3.24", "O -4.53 -0.23 -0.18", "O 2.11 2.07 -0.19", "O -2.10 4.31 -0.18", "O 0.49 3.64 -1.47", "O 2.70 -0.46 -1.56", "H -4.74 -0.88 0.50", "Al 0.87 2.82 -3.32", "O -0.92 2.98 -3.65", "Al -1.41 3.65 -1.70"]}, "run_times": ["the ground state of a slab in VASP, in PBEsol and then r²SCAN and then HSE06, with its answer to a field (189 atoms): 2,641 s on 16 vCPUs (AMD EPYC).", "a core hole of a slab in VASP, in PBEsol and then r²SCAN and then HSE06, 4 runs (189 atoms): 821 to 1,306 s each on 16 vCPUs (AMD EPYC, Intel Xeon)."]}